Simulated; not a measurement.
{"formula": "Ag4TeO5", "space_group": "C2/c", "property": "relaxed structure and formation energy", "method": {"name": "r²SCAN", "program": "dft", "known_error": "On oxides and halides in our tests, it missed measured formation enthalpies by 0.07 eV per atom and volumes by 1% on average. Its competing phases and elements may have used any of our builds. Put on one zero, their energies agreed within 0.13 meV per atom in nine of ten, but about one magnetic run in fifty ended in another state."}, "notes": ["The values with spin–orbit coupling rest on a further run, with no atom moved. All the others leave it out.", "The hull is built from a list of measured and predicted phases of these elements, in the same method. Most of those were relaxed by a learned potential and then loosely by DFT, which in a few left the potential's cell as it was.", "In our tests the cohesive energies of 22 transition metals missed by 0.4 eV per atom on average, and a compound carries its elements' errors in proportion.", "A label such as Ag1 counts that element's sites, in the structure's order.", "The formation energy is relative to fcc Ag, trigonal Te and O₂ molecules.", "Our list of phases has no other structure of this formula, so none was compared.", "r²SCAN puts Cu's and Ag's filled d levels too high, so such a compound's gap is typically 0.8 to 1.5 eV too narrow, and can close."], "caution": "Some of these results are doubtful; see the notes after them.", "values": {"formation_energy_eV_per_atom": -0.54, "energy_above_hull_meV_per_atom": 10, "cohesive_energy_eV_per_atom": 3.34, "band_gap_eV": 0.24, "gap_is_direct": true, "least_direct_gap_eV": 0.24, "density_g_per_cm3": 7.75, "volume_Å3_per_atom": 13.69, "magnetic_order": "none", "formation_energy_with_spin_orbit_eV_per_atom": -0.531, "band_gap_with_spin_orbit_eV": 0.24, "least_direct_gap_with_spin_orbit_eV": 0.24, "dimensions_of_bonding": 3, "is_polar": false, "nearest_neighbours_Å": {"Te–O": 1.9, "Ag–O": 2.17}, "neighbours": {"Ag1": "6 O (2 at 2.31, 2 at 2.59 and 2 at 2.73 Å) and 4 Ag (2 at 3.06 and 2 at 3.11 Å)", "Ag2": "6 O (2 at 2.21, 2 at 2.76 and 2 at 2.86 Å, the nearest two 164° apart) and 4 Ag (2 at 3.09 and 2 at 3.14 Å)", "Ag3": "6 O at 2.44 to 2.66 Å and 3 Ag (1 at 2.87, 1 at 3.09 and 1 at 3.11 Å)", "Ag4": "6 O (2 at 2.17 to 2.20 and 4 at 2.69 to 3.03 Å, the nearest two 165° apart) and 2 Ag at 2.91 and 3.14 Å", "Ag5": "6 O at 2.40 to 2.76 Å and 2 Ag at 2.87 and 3.06 Å", "Te": "6 O at 1.90 to 2.05 Å [TeO₆ octahedron, angles 77 to 99°]", "O1 and O3": "1 Te at 1.90 to 1.92 Å and 5 Ag (1 at 2.17 to 2.21 and 4 at 2.48 to 2.89 Å)", "O2": "1 Te at 1.91 Å and 5 Ag (1 at 2.20, 3 at 2.51 to 2.55 and 1 at 2.86 Å)", "O4": "1 Te at 1.93 Å and 5 Ag at 2.31 to 2.76 Å", "O5": "2 Te at 2.04 and 2.05 Å (103° apart) and 3 Ag (1 at 2.48, 1 at 2.56 and 1 at 2.59 Å)"}, "shortest_distances_of_other_pairs_Å": {"Ag–Te": 3.36}, "lowest_mixture_of_other_formulas": [{"formula": "Ag6TeO6", "space_group": "R-3", "share_of_atoms": 0.65, "formation_energy_eV_per_atom": -0.48, "structure_is_by_analogy": true}, {"formula": "Ag2TeO4", "space_group": "C2/c", "share_of_atoms": 0.35, "formation_energy_eV_per_atom": -0.679, "structure_is_from": "the Materials Project"}], "energy_above_that_mixture_meV_per_atom": 10}, "structure": {"cell": {"a": 16.045, "b": 6.242, "c": 11.338, "beta": 105.26}, "sites": [["Ag", "4c", 0.25, 0.25, 0], ["Ag", "4e", 0, 0.0795, 0.25], ["Ag", "8f", 0.0625, 0.2319, 0.0284], ["Ag", "8f", 0.0914, 0.3669, 0.754], ["Ag", "8f", 0.2017, 0.1, 0.2306], ["Te", "8f", 0.1499, 0.2761, 0.4947], ["O", "8f", 0.0581, 0.4355, 0.3926], ["O", "8f", 0.0884, 0.1491, 0.6004], ["O", "8f", 0.124, 0.0316, 0.3888], ["O", "8f", 0.1813, 0.4819, 0.1028], ["O", "8f", 0.2392, 0.37, 0.4065]], "relaxed_in": "r²SCAN", "before_relaxation": {"source": "a calculated one from the Materials Project", "space_group": "C2/c", "cell": {"a": 16.005, "b": 6.254, "c": 11.322, "beta": 105.06}, "sites": [["Ag", "4c", 0.25, 0.25, 0], ["Ag", "4e", 0, 0.0829, 0.25], ["Ag", "8f", 0.063, 0.231, 0.0284], ["Ag", "8f", 0.0914, 0.3658, 0.7546], ["Ag", "8f", 0.2017, 0.0991, 0.2304], ["Te", "8f", 0.1499, 0.2769, 0.4947], ["O", "8f", 0.0583, 0.4367, 0.3928], ["O", "8f", 0.0877, 0.1509, 0.6002], ["O", "8f", 0.1237, 0.0335, 0.3886], ["O", "8f", 0.1815, 0.4816, 0.1028], ["O", "8f", 0.2397, 0.3695, 0.4067]]}}, "notes_on_the_results": {"notes": ["DFT reaches this structure both by itself and after a learned potential has taken the relaxation's first steps. No distortion of lower symmetry was looked for, except any that an order of spins or orbitals brings, so the crystal may be unstable against one.", "With a gap as narrow as this crystal's, r²SCAN can put the wrong valley lowest, as it does in Ge.", "Its formula gives only the ratio of its atoms. Judged by their distances, some form Te2O10 groups.", "Through its 6 O, each Ag shares edges with 8 to 10 Ag and 2 to 4 Te, and corners with 3 to 6 Ag (Ag–O–Ag 144 to 162°) and 0 to 3 Te. Through its 6 O, Te shares edges with 11 Ag and 1 Te, and corners with 6 Ag.", "The relaxed crystal is itself among the listed phases, one from the Materials Project, and the Materials Project or the COD lists a sample in its space group.", "No lower state came from starting with parallel or opposed spins.", "The band gap is direct, at Γ. The valence bands are as high at a point near k = (0, 0.39, 0), to within 0.01 eV. Here k is in the reciprocal axes of the conventional cell.", "Spin–orbit coupling changes the gap by at most a third, and on average narrows the direct gaps by under a third of the least one, so the bands are taken not to be inverted by it. Its band edges weren't searched for again with spin–orbit coupling, so its gap with that may be too wide."]}, "run_times": {"relaxation_and_ground_state": ["The learned potential PET-MAD, first guess at the structure, which DFT may not use (40 atoms): 13 s on 4 vCPUs (AMD EPYC).", "r²SCAN single point, 7 runs (40 atoms): from 27 s (24 k-points, light settings) to 4.6 min (120 k-points) on 4 vCPUs, summing to 9.8 min.", "r²SCAN single point (40 atoms, 120 k-points): 3 s on one H100 GPU.", "r²SCAN single point, 2 runs (40 atoms, 24 k-points, spin-polarised, light settings): 11 to 28 s each on 16 vCPUs (AMD EPYC).", "r²SCAN relaxation, 2 runs (40 atoms): 53 s (24 k-points, 3 steps) and 95 s (36 k-points, 7 steps) on 4 vCPUs (Intel Xeon).", "r²SCAN single point with band energies, 2 runs (40 atoms, 50 k-points): 82 s (bands at 29 k-points) and 2.8 min (bands at 90 k-points) on 4 vCPUs (Intel Xeon 6975P-C).", "r²SCAN+SOC single point with band energies (40 atoms, 24 k-points, bands at 11 k-points): 67 s on 16 vCPUs (AMD EPYC).", "Together these used 95 vCPU-minutes and 3 s of an H100."]}}